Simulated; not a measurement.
{"formula": "Al2WO6", "space_group": "P-31m", "property": "spin–orbit splittings at the band edges", "method": {"name": "r²SCAN with spin–orbit coupling", "program": "dft", "known_error": "In our tests on 11 semiconductors with no atom heavier than tellurium, r²SCAN's split-off energies were typically 5% under the measured ones (in Carrier and Wei, arXiv:cond-mat/0403409), while its gaps are usually too narrow, and its spin splittings have had only one test against measurement (Sakano et al., arXiv:1205.3005)."}, "notes": ["The bands, and so the gap, were made self-consistent with spin–orbit coupling, with no atom moved.", "The crystal has an inversion, which with time reversal keeps every level twofold, so no band's spins are split.", "Coordinates of k are in the reciprocal axes of the conventional cell.", "The remaining notes are on the crystal's structure and ground state.", "The gap in r²SCAN is typically 20 to 30% too narrow, by our tests."], "values": {"r²SCAN_gap_without_the_coupling_eV": 2.82, "r²SCAN_gap_with_the_coupling_eV": 2.72, "valence_top_at": "Γ", "conduction_bottom_at": "near k = (0.67, −0.33, 0.37)", "valence_spin_splitting_meV": 0, "valence_spin_splitting_coefficient_α_eV_Å": 0, "conduction_spin_splitting_meV": 0, "conduction_spin_splitting_coefficient_α_eV_Å": 0}, "structure": {"cell": {"a": 4.755, "c": 4.274}, "sites": [["Al", "2c", "1/3", "2/3", 0], ["W", "1b", 0, 0, 0.5], ["O", "6k", 0.331, 0, 0.2405]], "relaxed_in": "r²SCAN", "starting_structure": "a calculated one, made by putting other elements into a structure from the Materials Project or the Crystallography Open Database and relaxing it with the learned potential PET-OMat"}, "ground_state": {"method": "r²SCAN", "program": "dft", "energy_above_hull_meV_per_atom": 35, "magnetic_order": "none"}, "notes_on_the_results": {"notes": ["Without the coupling, neither edge is a threefold level that lies clear of the other bands, so no split-off energy is given.", "The remaining notes are on the crystal's structure and ground state.", "Another structure of this formula, one from Alexandria in space group P4_2/mnm, lies 22 meV per atom below the crystal."]}, "run_times": {"this_property": ["r²SCAN+SOC single point with band energies (9 atoms, 150 k-points, with a search for the band edges over many further k-points): 4 s on 16 vCPUs (AMD EPYC)."]}}